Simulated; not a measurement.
{"formula": "K2MoCl6", "space_group": "C2/m", "property": "magnetic ground state among collinear orders", "method": {"name": "r²SCAN+U+rVV10 (U = 2.7 eV on Mo)", "program": "dft", "known_error": "On oxides and halides with a U in our tests, it told rightly whether a magnet has a net moment or is an antiferromagnet in 158 of 184, missed measured ordered moments by 0.3 μB on average, and gave an order to 10 of 11 that really have none. Its competing phases and elements may have used one too. Put on one zero, their energies agreed within 0.13 meV per atom in nine of ten, but about one magnetic run in fifty ended in another state."}, "notes": ["The moments are spins alone, and a site's is that within a sphere whose radius is about 0.4 of its atom's shortest bond. That holds only a third to three quarters of a 4d or 5d ion's spin.", "A real form can lie above another if it is made at high pressure or temperature. DFT can also misrank two forms, as r²SCAN puts rutile above anatase, and hcp Co above bcc.", "With a U, an order of the d orbitals can distort a crystal far more than it really does."], "caution": "Some of these results are doubtful; see the notes after them.", "values": {"magnetic_order": "antiferromagnetic", "kind_of_order_is_decided_in_this_method": true, "net_moment_μB_per_formula_unit": 0.0, "site_moments_μB": {"Mo": [1.43, -1.43]}, "list_of_orders": [{"order": "the ground state's order (spins opposed in half of the Mo–Mo pairs at 6.83 Å, half at 6.88 Å and all at 7.17 Å)", "energy_meV_per_magnetic_atom": -1.5}, {"order": "spins opposed in half of the Mo–Mo pairs at 6.83 Å, half at 6.88 Å and none at 7.17 Å", "energy_meV_per_magnetic_atom": -0.9}, {"order": "spins opposed in none of the Mo–Mo pairs at 6.83 Å, all at 6.88 Å and all at 7.17 Å", "energy_meV_per_magnetic_atom": -0.4}, {"order": "parallel spins", "energy_meV_per_magnetic_atom": 0}, {"order": "spins opposed in all of the Mo–Mo pairs at 6.83 Å, none at 6.88 Å and all at 7.17 Å", "energy_meV_per_magnetic_atom": 0.5}]}, "structure": {"cell": {"a": 11.759, "b": 6.939, "c": 7.168, "beta": 126.97}, "sites": [["K", "4i", 0.2475, 0, 0.7406], ["Mo", "2a", 0, 0, 0], ["Cl", "4i", 0.2496, 0, 0.2985], ["Cl", "8j", 0.0284, 0.2428, 0.7917]], "relaxed_in": "r²SCAN+U+rVV10 (U = 2.7 eV on Mo)", "starting_structure": "a measured one from the Crystallography Open Database"}, "ground_state": {"method": "r²SCAN+U+rVV10", "program": "dft", "energy_above_hull_meV_per_atom": 8}, "notes_on_the_results": {"notes": ["By their coarse meshes of k-points, the list's energies can be several meV off.", "The crystal's relaxation began in space group Fm-3m with 9 atoms in the primitive cell, and didn't keep that symmetry.", "The crystal lies 8 meV per atom above another structure of this formula, one from our own calculations in space group I4/m.", "Spins are opposed in half of the Mo–Mo pairs at 6.83 Å and in half at 6.88 Å. The spins form alternating (1 1 −1) layers, 5.0 Å apart. In the usual cubic axes of the undistorted crystal, they are (100) layers. With its spins parallel, the net moment is 2.00 μB per formula unit, which counts the spin outside the spheres too.", "This is the lowest state found from seven collinear starts. The list's distances and energies, per Mo, are from rougher runs with fewer k-points, on the structure relaxed from parallel spins. With the full k-points, and relaxed only where that promised a gain, this state lies 1.5 meV per Mo below parallel spins. Relaxing this order promised next to no gain, so its structure is the one to which the parallel start relaxed. The list leaves out further states, from +1.6 up.", "The electrons with a U may settle in several states, and this is the lowest that a search found in this cell. The orbitals with a U have less symmetry than the starting structure, and the atoms were free to follow. A run that starts from free atoms' orbitals, with high parallel spins, ends instead in a metal. That lies 31 meV per atom above the lowest state that a search of the orbitals finds, with both on a starting guess that a learned potential had relaxed and DFT hadn't.", "The gap in r²SCAN+U+rVV10 may be too narrow, but a U on Mo or W can also open a gap in a crystal that is really a metal."]}}